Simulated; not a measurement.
{"formula": "Ca4PtAu", "space_group": "C2/c", "property": "relaxed structure and formation energy", "method": {"name": "r²SCAN", "program": "our DFT code", "known_error": "On alloys and other crystals with few anions or none in our tests, it missed measured formation enthalpies by 0.05 eV per atom and volumes by 1.5% on average. Its competing phases and elements may have used any of our builds. Put on one zero, their energies agreed within 0.13 meV per atom in nine of ten, but about one magnetic run in fifty ended in another state."}, "notes": ["A learned potential took the relaxation's first steps, and DFT finished it. No distortion of lower symmetry was looked for, except any that an order of spins or orbitals brings, so the crystal may be unstable against one.", "The values with spin–orbit coupling rest on a further run, with no atom moved. All the others leave it out. In our tests on six compounds, our DFT code and VASP differed by 0.01 eV per atom on average in the coupling's effect on the formation energy.", "The hull is built from a list of measured and predicted phases of these elements, in the same method. Most of those were relaxed by a learned potential and then loosely by DFT, which in a few left the potential's cell as it was.", "In our tests the cohesive energies of 22 transition metals missed by 0.4 eV per atom on average, and a compound carries its elements' errors in proportion.", "The states at the Fermi level are averaged over about 0.1 eV.", "A label such as Ca1 counts that element's sites, in the structure's order.", "The formation energy is relative to fcc Ca, fcc Pt and fcc Au.", "Our list of phases has no other structure of this formula, so none was compared."], "values": {"formation_energy_eV_per_atom": -0.711, "energy_above_hull_meV_per_atom": 32, "cohesive_energy_eV_per_atom": 3.62, "band_gap_eV": 0.0, "states_at_fermi_level_per_eV_per_atom": 0.52, "unenhanced_sommerfeld_coefficient_mJ_per_K2_per_mol_of_atoms": 1.22, "density_g_per_cm3": 5.27, "volume_Å3_per_atom": 29.02, "magnetic_order": "none", "formation_energy_with_spin_orbit_eV_per_atom": -0.7, "band_gap_with_spin_orbit_eV": 0.0, "states_at_fermi_level_with_spin_orbit_per_eV_per_atom": 0.57, "dimensions_of_bonding": 3, "is_polar": false, "nearest_neighbours_Å": {"Ca–Pt": 2.93, "Ca–Au": 3.04}, "neighbours": {"Ca1": "2 Pt at 3.02 and 3.07 Å, 2 Au at 3.11 and 3.17 Å and 8 Ca at 3.43 to 3.96 Å", "Ca2": "2 Pt at 2.93 and 2.97 Å, 2 Au at 3.04 and 3.20 Å and 7 Ca at 3.43 to 3.78 Å", "Pt": "8 Ca at 2.93 to 3.07 Å and 2 Pt at 3.35 Å", "Au": "8 Ca at 3.04 to 3.20 Å"}, "lowest_mixture_of_other_formulas": [{"formula": "Ca7Pt3", "space_group": "Pnma", "share_of_atoms": 0.556, "formation_energy_eV_per_atom": -0.769, "structure_is_by_analogy": true}, {"formula": "Ca5Au3", "space_group": "I4/mcm", "share_of_atoms": 0.444, "formation_energy_eV_per_atom": -0.71, "structure_is_from": "the Materials Project"}], "energy_above_that_mixture_meV_per_atom": 32}, "structure": {"cell": {"a": 9.357, "b": 13.483, "c": 6.689, "beta": 124.38}, "sites": [["Ca", "8f", 0.1214, 0.1754, 0.0903], ["Ca", "8f", 0.2026, 0.4415, 0.2667], ["Pt", "4e", 0, 0.0043, 0.25], ["Au", "4e", 0, 0.6357, 0.25]], "relaxed_in": "r²SCAN", "before_relaxation": {"source": "a calculated one from the Alexandria database", "space_group": "C2/c", "cell": {"a": 9.392, "b": 13.542, "c": 6.7, "beta": 124}, "sites": [["Ca", "8f", 0.1209, 0.1751, 0.0895], ["Ca", "8f", 0.2029, 0.4406, 0.2688], ["Pt", "4e", 0, 0.0042, 0.25], ["Au", "4e", 0, 0.6362, 0.25]]}}, "notes_on_the_results": {"notes": ["No lower state came from starting with parallel spins."]}, "run_times": {"relaxation_and_ground_state": ["The learned potential PET-MAD, first guess at the structure, which DFT may not use (12 atoms): 9 s on 4 vCPUs (AMD EPYC).", "Our DFT code, r²SCAN single point, 2 runs (12 atoms): 17 s (90 k-points, light settings) and 33 s (36 k-points, spin-polarised) on 4 vCPUs (AMD EPYC).", "Our DFT code, r²SCAN single point, 3 runs (12 atoms): from 12 s (90 k-points, spin-polarised, light settings) to 17 s (288 k-points) on 16 vCPUs (AMD EPYC), summing to 43 s.", "Our DFT code, r²SCAN relaxation (12 atoms, 120 k-points, 4 steps): 14 s on 16 vCPUs (AMD EPYC).", "Our DFT code, r²SCAN single point with band energies (12 atoms, 120 k-points, bands at 186 k-points): 30 s on 16 vCPUs (AMD EPYC).", "Our DFT code, r²SCAN single point with density of states (12 atoms, 60 k-points, 480-point k-mesh for the density of states): 17 s on 16 vCPUs (AMD EPYC).", "Our DFT code, r²SCAN+SOC single point with density of states (12 atoms, 60 k-points, 480-point k-mesh for the density of states): 72 s on 16 vCPUs (AMD EPYC).", "Together these used 51 vCPU-minutes."]}}